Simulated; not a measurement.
{"formula": "BaRh2(P2O7)2", "space_group": "P-1", "property": "refractive index and optical absorption", "method": {"name": "r²SCAN by independent particles, moved to HSE06's gap, without excitons, local fields, phonons or spin–orbit coupling", "program": "dft", "known_error": "In our tests on 54 crystals with direct gaps over 1.2 eV, it missed the refractive index measured below the gap by 3% on average, while Abbe numbers were about a quarter too high, and absorption near the edge was often only half the measured."}, "notes": ["If this gap lies between the filled and the empty d levels of Rh, excitations within that shell can absorb light far below it.", "The onsets share the error of HSE06's gap. In our tests on 13 compounds of Ru, Rh or Os without moments, to which it gave under 2.3 eV, HSE06's gap was always wider than the measured one, by 0.35 eV on average.", "Coordinates of k are in the reciprocal axes of the conventional cell.", "The remaining notes are on the crystal's structure and ground state.", "In our tests on compounds of Rh, Ir, Pd, Pt or Au with oxygen or a halogen, the gap in r²SCAN was typically 30 to 50% narrower than HSE06's, which may itself be too wide."], "values": {"refractive_index_at_long_wavelengths": 1.79, "electronic_permittivity": 3.21, "refractive_index_at_589_nm": 1.83, "refractive_index_at_589_nm_by_polarisation": {"at 18° from c": 1.79, "at 59° from a": 1.83, "at 33° from b": 1.87}, "birefringence_at_long_wavelengths": 0.073, "birefringence_at_589_nm": 0.087, "abbe_number": 28, "onset_of_direct_absorption_at_1_per_μm_eV": 3.86, "onset_above_band_gap_eV": 0.1, "onset_of_direct_absorption_at_10_per_μm_eV": 4.2, "direct_absorption_at_589_nm_per_μm": 0, "efficiency_of_an_ideal_solar_cell_0.5_μm_thick_by_direct_absorption_percent": 0.1}, "structure": {"cell": {"a": 6.181, "b": 6.226, "c": 7.775, "alpha": 97.14, "beta": 101.07, "gamma": 105.72}, "sites": [["Ba", "1a", 0, 0, 0], ["Rh", "2i", 0.3714, 0.6926, 0.2244], ["P", "2i", 0.18, 0.4563, 0.8012], ["P", "2i", 0.4788, 0.2486, 0.3346], ["O", "2i", 0.0658, 0.6966, 0.28], ["O", "2i", 0.2029, 0.6387, 0.9602], ["O", "2i", 0.264, 0.5918, 0.6518], ["O", "2i", 0.3076, 0.3603, 0.2383], ["O", "2i", 0.3262, 0.2988, 0.8442], ["O", "2i", 0.4329, 0.026, 0.2063], ["O", "2i", 0.454, 0.224, 0.5195]], "relaxed_in": "r²SCAN", "starting_structure": "a guess, made by putting other elements into another crystal's structure, and relaxing or resizing it with learned potentials"}, "ground_state": {"method": "r²SCAN", "program": "dft", "energy_above_hull_meV_per_atom": 0, "magnetic_order": "none"}, "notes_on_the_results": {"notes": ["Every transition is moved up by 1.64 eV, which makes the least direct gap 3.82 eV, as in HSE06. The band gap in HSE06 is 3.76 eV, and without phonons nothing is absorbed between the two.", "The transition across r²SCAN's least direct gap, at a point near k = (0.26, 0.01, −0.21), is forbidden or nearly so: its Kane energy 2|p|²/m is under 0.01 eV. No transition at that point up to 3.0 eV higher has a mean Kane energy of 1 eV.", "Some polarisation reaches 1 per μm at 3.83 eV, and at 4.10 eV all of them do, a spread of 0.27 eV. The first polarisation lies nearly perpendicular to the ac plane and the last at 18° from c, 74° apart.", "Up to 11 eV, the mean ε₂, smoothed, has peaks of 1.8 at 4.5 eV and 2.8 at 7.0 eV."]}, "run_times": {"this_property": ["HSE06 single point with band energies (21 atoms, 45 k-points, bands at 8 k-points): 50 s on 16 vCPUs (AMD EPYC).", "r²SCAN single point with independent-particle optics, 2 runs (21 atoms, 75 k-points): 15 s (1 k-point for the optics, 45 empty bands) and 3.4 min (76 empty bands) on 16 vCPUs (AMD EPYC).", "Together these used 71 vCPU-minutes."]}}